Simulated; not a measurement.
{"formula": "MgAg14Au", "space_group": "Amm2", "property": "orbital make-up of the electronic states", "method": {"name": "r²SCAN, with Löwdin's projections of the states", "program": "our DFT code", "known_error": "In our tests on 61 crystals, our DFT code and VASP agreed within 0.05 eV on a centre and 1 point on a share nine times in ten, but another choice of orbitals often changes a share by 10 to 60% of itself, and typically moves a centre by 0.1 eV, or by 0.3 for an early metal's d and 0.7 for a metal's p."}, "notes": ["Our DFT code projects the states on free atoms' orbitals, made orthogonal by Löwdin's method, and our own script averages over energy, so counts and shares are approximate.", "A shell's centre is the mean energy of the middle 80% of its filled states, over all its element's atoms, and its marks are the means around their 10% and 90% points. Its count includes its share of the bonds, so a formally empty shell has one too.", "Energies are from the Fermi level, and states are counted down to −12 eV. A shell may have gaps between its marks, so its centre is a mean and needn't be a level. Weight in a distant band can pull a mark far out, and the centre too.", "Densities of states are of both spins, and are converged to about 5%, except beside narrow peaks and in dips. Those at the Fermi level are averaged over about 0.1 eV, so beside a steep edge they take in its tail.", "These states are calculated without spin–orbit coupling, which would split Au 5d."], "caution": "Some of these results are doubtful; see the notes after them.", "values": {"filled_shells": {"Ag 4d": {"electrons_per_atom": 9.9, "centre_eV": -4.84, "lower_mark_eV": -6.2, "upper_mark_eV": -3.5}, "Au 5d": {"electrons_per_atom": 9.8, "centre_eV": -4.57, "lower_mark_eV": -6.2, "upper_mark_eV": -3.1}}, "states_at_the_fermi_level_per_eV_per_atom": 0.26, "mean_states_per_eV_per_atom_in_ranges_from_the_fermi_level": {"−1.5 to 0 eV": 0.24, "−0.3 to 0 eV": 0.22, "0 to 0.3 eV": 0.29, "0 to 1.5 eV": 0.27}, "shares_at_the_fermi_level_percent": {"Ag 4d": 13, "Au 5d": 2, "the rest": 86}, "states_at_the_fermi_level_per_eV_per_atom_of_its_element": {"Ag 4d": 0.037, "Au 5d": 0.065}}, "structure": {"cell": {"a": 9.53, "b": 5.773, "c": 10.08}, "sites": [["Mg", "2a", 0, 0, 0], ["Ag", "2b", 0.5, 0, 0.1675], ["Ag", "2b", 0.5, 0, 0.6673], ["Ag", "4c", 0.2496, 0, 0.3333], ["Ag", "4c", 0.2515, 0, 0.8338], ["Ag", "4d", 0, 0.249, 0.7505], ["Ag", "4e", 0.5, 0.2497, 0.4177], ["Ag", "8f", 0.2501, 0.2492, 0.0836], ["Au", "2a", 0, 0, 0.5009]], "relaxed_in": "r²SCAN", "starting_structure": "a calculated one from the Alexandria database"}, "ground_state": {"method": "r²SCAN", "program": "our DFT code", "energy_above_hull_meV_per_atom": 26, "magnetic_order": "none"}, "notes_on_the_results": {"notes": ["Within 1.5 eV of the Fermi level the density of states, per eV and atom and averaged over about 0.1 eV, is highest (0.31) at +0.05 eV. Within 1.5 eV of the Fermi level it is lowest (0.19) at −0.25 eV.", "The rest of the states lies in shells that aren't named, such as most elements' outer s, or in no orbital, as between the atoms. At the Fermi level it is so large that the named shells are a poor description. Most metals' empty p shells aren't projected on, so their neighbours' counts and shares take in part of that weight."]}, "run_times": {"this_property": ["Our DFT code, r²SCAN single point with density of states (16 atoms, 196 k-points, 1,183-point k-mesh for the density of states): 2.2 min on 16 vCPUs (Intel Xeon)."]}}